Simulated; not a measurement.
{"formula": "K3Ce3PaS8", "space_group": "R-3m", "property": "magnetic ground state among collinear orders", "method": {"name": "r²SCAN+rVV10", "program": "dft", "known_error": "On compounds of Ce, Yb and the actinides in our tests, it told rightly whether a magnet has a net moment or is an antiferromagnet in 29 of 41, and gave moments to 30 of 43 that have no magnetic order. Its competing phases and elements may have used any of our builds. Put on one zero, their energies agreed within 0.13 meV per atom in nine of ten, but about one magnetic run in fifty ended in another state."}, "notes": ["The moments are spins alone, and a site's is that within a sphere whose radius is about 0.4 of its atom's shortest bond.", "The values with spin–orbit coupling rest on a further run, with no atom moved and the spins started along c. All the others leave it out. A small change in Ce's spin doesn't show that the coupling matters little.", "Few compounds of Pa have been made, so a missing competing phase is likelier than usual.", "r²SCAN leaves the 4f electron of trivalent Ce at the Fermi level, which can make an insulator a metal. A partly filled 4f shell has several states in r²SCAN, and a calculation can end in one that is up to 0.1 eV per atom above the lowest.", "A partly filled 5f shell has several states in r²SCAN, and a calculation can end in one that is up to 0.1 eV per atom above the lowest, with another gap and another ranking of the magnetic orders.", "The moments on protactinium are the spins alone, without the orbital moment, which opposes the spin and is usually as large or larger. The real moments on protactinium, and their order, may be quite different, or they may vanish.", "r²SCAN puts the filled 5f levels of protactinium too high and the empty ones too low, so the real gap may be much wider than r²SCAN's.", "With spin–orbit coupling a gap in r²SCAN+rVV10 is usually too narrow, so it needn't be nearer the real one than the gap without.", "The moment on Ce is the spin alone, without the orbital moment, which opposes the spin and is usually larger."], "caution": "Some of these results are doubtful; see the notes after them.", "structure": {"cell": {"a": 8.374, "c": 21.923}, "sites": [["K", "9d", 0.5, 0, 0.5], ["Ce", "9e", 0.5, 0, 0], ["Pa", "3a", 0, 0, 0], ["S", "6c", 0, 0, 0.2637], ["S", "18h", 0.1598, 0.8402, 0.0672]], "relaxed_in": "r²SCAN+rVV10", "starting_structure": "a calculated one from the Alexandria database"}, "values": {"magnetic_order": "ferromagnetic", "kind_of_order_is_decided_in_this_method": false, "net_moment_μB_per_formula_unit": 4.0, "magnetisation_T": 0.11, "site_moments_μB": {"Ce": 1.0, "Pa": 0.88}, "with_spin_orbit": {"sizes_of_spin_moments_μB": {"Ce": 0.99, "Pa": 0.79}, "net_spin_moment_μB_per_formula_unit": 3.9}, "without_it_on_the_same_k_points": {"sizes_of_spin_moments_μB": {"Ce": 1.0, "Pa": 0.88}, "net_spin_moment_μB_per_formula_unit": 4.0}, "list_of_orders": [{"order": "parallel spins with another filling of the orbitals", "energy_meV_per_magnetic_atom": -92}, {"order": "spins opposed in none of the Ce–Ce pairs at 4.19 Å and all at 7.70 Å", "energy_meV_per_magnetic_atom": -92}, {"order": "spins opposed in 2/3 of the Ce–Ce pairs at 4.19 Å and 2/3 at 7.70 Å", "energy_meV_per_magnetic_atom": -76}, {"order": "parallel spins", "energy_meV_per_magnetic_atom": 0}]}, "ground_state": {"method": "r²SCAN+rVV10", "program": "dft", "energy_above_hull_meV_per_atom": 30}, "notes_on_the_results": {"notes": ["By their coarse meshes of k-points, the list's energies can be several meV off.", "The magnetic order is undecided, since the lowest states are too close to rank with confidence. One of them has opposed spins and no net moment, and the values are for another.", "This is the lowest state found from seven collinear starts. The list's distances and energies, per Ce or Pa atom, are from rougher runs with fewer k-points, on the structure relaxed from parallel spins. With the full k-points, and relaxed only where that promised a gain, the best other state lies within 0.1 meV per Ce or Pa atom of it. The list leaves out further states, from −58 up.", "Started afresh as the opposed orders were, parallel spins lie at −92 meV per Ce or Pa atom too, with another filling of the orbitals. So the differences from parallel spins in the list aren't couplings of the spins, and the order is in doubt."]}}